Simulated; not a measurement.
{"formula": "Zr2SeS3", "space_group": "C2/m", "property": "point defect", "of": {"defect": "Se vacancy"}, "method": {"name": "HSE06 supercell at one k-point, with the atoms held where r²SCAN+rVV10 left them after a search in PBEsol, and corrected for its size", "program": "VASP 6.6.1, with our DFT code for the band gap and the permittivities, and pydefect 0.10.1 for the correction", "known_error": "Seven anion vacancies' levels were 0.5 eV from measured ones on average."}, "notes": ["Charges from +2 to 0 were calculated, in a supercell of 48 atoms whose images lie 9.8 Å apart. There, at one mean-value k-point, away from Γ, VASP relaxed five defect structures with PBEsol, and then, with r²SCAN+rVV10, the best at each charge that the defect held. A relaxation stops, often at its first step in the second functional, once it is predicted to gain under 4 meV more in the first or 8 meV in the second, and that gain is counted. One that runs out of steps may have up to 50 meV left. The size correction (after Kumagai and Oba) uses a static permittivity of 5 to 46 by axis.", "A shallow level's depth isn't the hybrid's own, since the model takes its mass and permittivity from the study in r²SCAN."], "caution": "Some of these results are doubtful; see the notes after them.", "values": {"host_band_gap_eV": 1.34, "stable_charges": [2, 1, 0], "further_charges_may_be_stable": true, "transition_levels": [{"charges": "+2/+1", "above_valence_band_eV": 1.29, "below_conduction_band_eV": 0.05, "kind": "shallow donor"}, {"charges": "+1/0", "above_valence_band_eV": 1.33, "below_conduction_band_eV": 0.01, "kind": "shallow donor"}]}, "structure": {"cell": {"a": 16.075, "b": 3.707, "c": 12.832, "beta": 130.54}, "sites": [["Zr", "4i", 0.2457, 0, 0.1206], ["Zr", "4i", 0.2528, 0, 0.626], ["Se", "4i", 0.1209, 0, 0.6865], ["S", "4i", 0.1314, 0, 0.1949], ["S", "4i", 0.3677, 0, 0.0549], ["S", "4i", 0.3662, 0, 0.5518]], "relaxed_in": "r²SCAN+rVV10", "starting_structure": "a calculated one from the Alexandria database"}, "ground_state": {"method": "r²SCAN+rVV10", "program": "our DFT code", "energy_above_hull_meV_per_atom": 10, "magnetic_order": "none"}, "notes_on_the_results": {"notes": ["VASP then ran HSE06 on two of the defect's structures and on the perfect cell, with the atoms held. Those are the states that were stable in r²SCAN or might become so, and the hybrid hasn't tested any other charge. The valence-band top is the perfect cell's highest level, moved by r²SCAN's step from its k-point to the true top, and the gap of 1.3 eV is HSE06's by our DFT code.", "As the Fermi level rises through the gap, the defect's charge goes from +2 to +1, then 0. (+2/+1) is shallow: no deeper state of its electron was found, and a hydrogen-like model with a calculated band mass of 0.51 free-electron masses binds it by roughly 0.054 eV. (+1/0) is shallow: no deeper state of its electron was found, and a hydrogen-like model with a calculated band mass of 0.51 free-electron masses binds it by roughly 0.014 eV. No negative state was found to be stable in the gap.", "Counting from the valence-band top, the study from r²SCAN+rVV10's energies, in the same gap, has (+2/+1) shallow, about 0.054 eV from the conduction-band bottom by a hydrogen-like model; (+1/0) shallow, about 0.014 eV from the conduction-band bottom by a hydrogen-like model.", "At a charge of +2, its 3 nearest Zr (at first 2.69 Å away) move about 0.35 Å outwards.", "In HSE06 some of the charge is in a band at a charge of +1, so that state is left out.", "No run was made at a negative charge, since the search stops where PBEsol shows no level of the defect's own for more electrons, so such a state isn't ruled out.", "These further numbers aren't settled. A state at a charge of +1 isn't counted, since some of the charge is in a band. If it is counted, then by HSE06's own states, at +2 and +1, (+2/+1) lies 0.00 eV inside the conduction band. The energy of so spread an electron depends on the cell. At its one k-point, the perfect crystal's lowest empty level lies 0.26 eV above the conduction-band bottom, and the electron gains up to 0.11 eV by exchange with itself.", "The remaining notes are on the crystal's structure and ground state.", "At its size, the gap in r²SCAN+rVV10 is typically 20 to 40% too narrow, by our tests, and can be under half the real one."]}, "run_times": {"this_property": ["Our DFT code, r²SCAN single point, 2 runs (12 atoms): 14 s (36 k-points) and 24 s (135 k-points) on 4 vCPUs (AMD EPYC).", "Our DFT code, r²SCAN single point with band energies, 2 runs (12 atoms, 80 k-points): 9 s (bands at 69 k-points) and 15 s (bands at 157 k-points) on 16 vCPUs (AMD EPYC).", "Our DFT code, HSE06 single point with band energies (12 atoms, 60 k-points, bands at 4 k-points): 2.8 min on 16 vCPUs (AMD EPYC).", "Our DFT code, r²SCAN single point with band energies (12 atoms, 81 k-points, bands at 4 k-points): 12 s on 4 vCPUs (AMD EPYC).", "Our DFT code, r²SCAN DFPT Γ-point phonons, permittivity and Born charges with their ground state (12 atoms, 80 k-points, 320-point k-mesh for the density and further k-points of its own for the field's response): 2.5 min on 16 vCPUs (AMD EPYC).", "pydefect, finite-size charge corrections, 6 runs: 2 to 3 s each on 4 vCPUs (AMD EPYC), summing to 17 s.", "Its runs, timed or not, include those on the perfect crystal, and the semilocal search for the defect's structures."]}}